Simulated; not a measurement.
{"formula": "LuNiC2", "space_group": "Amm2", "property": "sound speeds, the Debye temperature, and rough estimates of the thermal conductivity", "method": {"name": "Christoffel's equation for sound, starting from the crystal as relaxed in vdW-DF-cx", "program": "VASP 6.6.1", "run_in": "vdW-DF-cx", "by_quantity": ["Debye temperature, longitudinal speed of sound, transverse speed of sound: vdW-DF-cx, from the elastic constants"], "in_general": "The elastic constants, from strained cells in the ground state's own method, give the speeds and the Debye temperature. Cahill's model gives the conductivity of a glass, and Slack's formula a rough one for the crystal, with no scattering calculated and the anharmonicity guessed from Poisson's ratio. In our test on 51 measured crystals, with r²SCAN's elastic constants, Slack's was typically off by a factor of 2.6, either way. The ground state's own program gives the stresses. Our own scripts fit the elastic constants to them, and apply the published formulas."}, "values": {"longitudinal_sound_speed_of_a_polycrystal_in_km/s": 5.84, "shear_sound_speed_of_a_polycrystal_in_km/s": 3.38, "Debye_mean_of_the_sound_speeds_in_km/s": 3.72, "highest_sound_speed_in_any_direction_in_km/s": 6.85, "lowest_sound_speed_in_any_direction_in_km/s": 3.1, "acoustic_impedance_of_a_polycrystal_in_MRayl": 55.4, "Debye_temperature_from_the_elastic_constants_in_K": 494, "least_lattice_thermal_conductivity_at_300_K_by_Cahill's_model_in_W/(m_K)": 1.18, "lattice_thermal_conductivity_at_300_K_by_Slack's_formula_in_W/(m_K)": null}, "structure": {"cell": {"a": 3.416, "b": 4.464, "c": 5.915}, "sites": [["Lu", "2a", 0, 0, 0], ["Ni", "2b", 0.5, 0, 0.3897], ["C", "4e", 0.5, 0.1547, 0.6998]], "relaxed_in": "vdW-DF-cx", "starting_structure": "a calculated one from the Materials Project"}, "notes_on_the_results": {"notes": ["Sound, from the elastic constants by VASP's vdW-DF-cx: in a polycrystal 5.84 km/s lengthwise and 3.38 in shear, from a bulk modulus of 179 GPa, a shear modulus of 109 GPa and a density of 9.49 g/cm³. Its acoustic impedance is 55.4 MRayl.", "The three waves' speeds in km/s are 4.92, 3.21 and 3.10 along a; 6.78, 3.86 and 3.10 along b; 6.20, 3.86 and 3.21 along c. Over all directions they range from 3.10 to 6.85.", "Debye temperature: 494 K, from a mean speed of 3.72 km/s, which is over the single crystal's directions and weights the slowest waves most.", "Cahill's model gives 1.18 W/(m K) at 300 K for the conductivity that its lattice would have as a glass, which is roughly the least that it could have.", "In vdW-DF-cx it is a metal, whose electrons carry and scatter heat, so Slack's estimate is left out."]}, "run_times": {"this_calculation": ["The learned potential PET-OMat, finite-difference Hessian to precondition DFT's relaxation, 6 runs (4 atoms): 9 to 11 s each on 4 vCPUs (Intel Xeon), summing to 59 s.", "VASP, vdW-DF-cx relaxation in a fixed cell for the elastic constants, 6 runs (4 atoms, 8,800 k-points): from 47 min to 65 min (both of those: 3 steps) on 16 vCPUs, summing to 5.7 h.", "Together these used 91 vCPU-hours."]}}